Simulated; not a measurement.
{"formula": "SiSF2", "space_group": "Pnna", "property": "Bader charges", "method": {"name": "r²SCAN+rVV10, with Bader's analysis of the density", "program": "our DFT code", "known_error": "In our tests on over 100 crystals, our DFT code's and VASP's mean charges of an element differed by 0.01 e in the median, and by about 0.3 e at most, in perchlorates, where our DFT code's match a calculation with all the electrons."}, "notes": ["A Bader charge is not an oxidation state: in a salt it's usually smaller, and in an alloy it also counts how the atoms share the space.", "Our own script averages the atoms' charges, and gives any maximum of the density on a bond between two like atoms of a non-metal or metalloid to those atoms.", "The remaining notes are on the crystal's structure and ground state.", "The gap of a halide in r²SCAN+rVV10 is typically 25 to 35% too narrow, by our tests."], "structure": {"cell": {"a": 5.576, "b": 4.637, "c": 11.342}, "sites": [["Si", "4c", 0.25, 0, 0.151], ["S", "4d", 0.0044, 0.25, 0.25], ["F", "8e", 0.0916, 0.7005, 0.4297]], "relaxed_in": "r²SCAN+rVV10", "starting_structure": "a calculated one from the Alexandria database"}, "values": {"mean_charges_e": {"Si": 3.09, "S": -1.36, "F": -0.86}, "mean_basin_volumes_Å3": {"Si": 3.9, "S": 33.1, "F": 17.3}}, "ground_state": {"method": "r²SCAN+rVV10", "program": "our DFT code", "energy_above_hull_meV_per_atom": 44, "magnetic_order": "none"}, "notes_on_the_results": {"notes": ["The basins leave out 2% of the cell, where the density is under 0.001 electrons per bohr³."]}, "run_times": {"this_property": ["Our DFT code, r²SCAN+rVV10 single point with Bader charges (16 atoms, 144 k-points): 10 s on 16 vCPUs (AMD EPYC)."]}}